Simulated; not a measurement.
{"formula": "VO(H2PO2)2·H2O", "space_group": "C2/c", "property": "orbital make-up of the electronic states", "method": {"name": "r²SCAN+U+rVV10 (U = 1 eV on V), with Löwdin's projections of the states", "program": "our DFT code", "known_error": "In our tests on eleven compounds of Cr to Ni, VASP's U, which acts on other orbitals than our DFT code's, gave the d states 1 to 9 points more of the valence edge, in one made the lowest empty state another band's, and moved the d states' centre up by up to 0.4 eV and the anion's p down by up to 0.6 in the five where those were compared, while another choice of orbitals often changes a share by 10 to 60% of itself."}, "notes": ["Our DFT code projects the states on free atoms' orbitals, made orthogonal by Löwdin's method, and our own script averages over energy, so counts and shares are approximate.", "A shell's centre is the mean energy of the middle 80% of its filled states, over all its element's atoms, and its marks are the means around their 10% and 90% points. Its count includes its share of the bonds, so a formally empty shell has one too.", "Energies are from the valence-band top, and states are counted down to −12 eV. A shell may have gaps between its marks, so its centre is a mean and needn't be a level. Weight in a distant band can pull a mark far out, and the centre too.", "The U lowers the filled states of the shell that it acts on and raises the empty ones, so these figures depend on its size.", "The shares of the highest filled and the lowest empty state are means over any states that are degenerate with them. Those within 0.3 eV can differ, since a flatter band nearby can outweigh that state.", "The rest of the states lies in shells that aren't named, such as most elements' outer s, or in no orbital, as between the atoms. Most metals' empty p shells aren't projected on, so their neighbours' counts and shares take in part of that weight.", "The remaining notes are on the crystal's structure and ground state.", "r²SCAN+U+rVV10 can choose the wrong magnetic order, or give one to a crystal that really has none.", "A U can give moments to a compound with one d electron that really has none, as it does the metal SrVO₃, and VO₂, whose ions really pair."], "caution": "Some of these results are doubtful; see the notes after them.", "values": {"filled_shells": {"V 3d": {"electrons_per_atom": 3.0, "centre_eV": -3.04, "lower_mark_eV": -6.3, "upper_mark_eV": -0.1}, "H 1s": {"electrons_per_atom": 0.8, "centre_eV": -6.1, "lower_mark_eV": -10.5, "upper_mark_eV": -2.2}, "P 3p": {"electrons_per_atom": 1.9, "centre_eV": -6.6, "lower_mark_eV": -8.8, "upper_mark_eV": -4.4}, "O 2p": {"electrons_per_atom": 4.9, "centre_eV": -4.13, "lower_mark_eV": -7.6, "upper_mark_eV": -2.3}}, "shares_within_0.3_eV_of_the_valence_band_top_percent": {"V 3d": 77, "O 2p": 18, "H 1s": 2, "P 3p": 1, "the rest": 2}, "shares_within_0.3_eV_of_the_conduction_band_bottom_percent": {"V 3d": 68, "O 2p": 26, "P 3p": 1, "the rest": 4}, "shares_of_the_highest_filled_state_percent": {"V 3d": 74, "O 2p": 22, "H 1s": 2, "the rest": 2}, "shares_of_the_lowest_empty_state_percent": {"V 3d": 68, "O 2p": 25, "P 3p": 2, "H 1s": 1, "the rest": 4}, "other_spins_edge_below_the_valence_band_top_eV": 1.54, "other_spins_edge_above_the_conduction_band_bottom_eV": 0.75, "top_and_bottom_have_opposite_spins": false}, "structure": {"cell": {"a": 12.005, "b": 7.858, "c": 7.445, "beta": 122.11}, "sites": [["V", "4e", 0, 0.2421, 0.25], ["H", "8f", 0.0323, 0.1112, 0.8758], ["H", "8f", 0.1831, 0.3538, 0.8484], ["H", "8f", 0.2122, 0.491, 0.6134], ["P", "8f", 0.2312, 0.3339, 0.7142], ["O", "4e", 0, 0.4451, 0.25], ["O", "4e", 0, 0.9595, 0.25], ["O", "8f", 0.1226, 0.2074, 0.143], ["O", "8f", 0.1504, 0.1989, 0.5478]], "relaxed_in": "r²SCAN+U+rVV10 (U = 1 eV on V)", "starting_structure": "a calculated one from the Alexandria database"}, "ground_state": {"method": "r²SCAN+U+rVV10", "program": "our DFT code", "energy_above_hull_meV_per_atom": 106, "magnetic_order": "ferromagnetic", "kind_of_order_is_decided_in_this_method": false}, "notes_on_the_results": {"notes": ["What a shell has below the lowest energy that is counted, as in the 2s bands of N, O and F, is left out, so its count can be short. That limit may run through a band here, so the marks and centres of H 1s may depend on it.", "The remaining notes are on the crystal's structure and ground state.", "The magnetic order is undecided, since the lowest states are too close to rank with confidence.", "The electrons with a U may settle in several states, and this is the lowest that a search found in this cell."]}, "run_times": {"this_property": ["Our DFT code, r²SCAN+U+rVV10 single point with density of states (30 atoms, 4×4×4 k-mesh, 9×9×9 k-mesh for the density of states, spin-polarised): 99 s on 16 vCPUs (Intel Xeon)."]}}